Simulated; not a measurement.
{"formula": "RbGaSi3O8", "space_group": "P-1", "property": "refractive index and optical absorption", "method": {"name": "r²SCAN by independent particles, moved to HSE06's gap, without excitons, local fields, phonons or spin–orbit coupling", "program": "dft", "known_error": "In our tests on 54 crystals with direct gaps over 1.2 eV, it missed the refractive index measured below the gap by 3% on average, while Abbe numbers were about a quarter too high, and absorption near the edge was often only half the measured."}, "notes": ["The onsets share the error of HSE06's gap. In our tests on 19 crystals other than halides to which it gave over 6 eV, HSE06 missed the measured gap, mostly an edge of absorption, by 0.65 eV on average, and was usually too narrow.", "The remaining notes are on the crystal's structure and ground state.", "The gap in r²SCAN is typically 20 to 30% too narrow, by our tests."], "values": {"refractive_index_at_long_wavelengths": 1.53, "electronic_permittivity": 2.35, "refractive_index_at_589_nm": 1.54, "birefringence_at_long_wavelengths": 0.005, "birefringence_at_589_nm": 0.005, "abbe_number": 78, "onset_of_direct_absorption_at_1_per_μm_eV": 6.92, "onset_above_band_gap_eV": 0.42, "onset_of_direct_absorption_at_10_per_μm_eV": 8.18, "direct_absorption_at_589_nm_per_μm": 0, "efficiency_of_an_ideal_solar_cell_0.5_μm_thick_by_direct_absorption_percent": 0.0}, "structure": {"cell": {"a": 7.326, "b": 7.764, "c": 8.073, "alpha": 111.08, "beta": 105.07, "gamma": 104.37}, "sites": [["Rb", "2i", 0.1442, 0.2958, 0.287], ["Ga", "2i", 0.2106, 0.8152, 0.2032], ["Si", "2i", 0.2387, 0.197, 0.8226], ["Si", "2i", 0.3308, 0.5995, 0.8453], ["Si", "2i", 0.3509, 0.8344, 0.6059], ["O", "2i", 0.0287, 0.1444, 0.8532], ["O", "2i", 0.199, 0.649, 0.9715], ["O", "2i", 0.2446, -0.0057, 0.6748], ["O", "2i", 0.257, 0.7158, 0.3746], ["O", "2i", 0.2712, 0.3583, 0.7369], ["O", "2i", 0.2756, 0.6612, 0.6719], ["O", "2i", 0.405, 0.0635, 0.2983], ["O", "2i", 0.4239, 0.2914, 0.0321]], "relaxed_in": "r²SCAN", "starting_structure": "a guess, made by putting other elements into another crystal's structure, and relaxing or resizing it with learned potentials"}, "ground_state": {"method": "r²SCAN", "program": "dft", "energy_above_hull_meV_per_atom": 0, "magnetic_order": "none"}, "notes_on_the_results": {"notes": ["Every transition is moved up by 1.18 eV, which makes the least direct gap 6.56 eV, as in HSE06. The band gap in HSE06 is 6.50 eV, and without phonons nothing is absorbed between the two.", "The transition across r²SCAN's least direct gap, at Γ, is weak: its Kane energy 2|p|²/m is 0.30 eV, as a mean over polarisations. That is summed over the 2 transitions within about 0.03 eV of the lowest. The first transition at that point whose mean Kane energy is 1 eV or more lies 1.60 eV higher.", "Direct absorption that is under 1 per μm, but can still matter in a thick piece, begins at the least direct gap of 6.56 eV.", "Some polarisation reaches 1 per μm at 6.70 eV, and at 7.46 eV all of them do, a spread of 0.75 eV. The first polarisation lies at 67° from c and the last at 18° from a, 78° apart.", "Up to 14 eV, the mean ε₂, smoothed by 0.1 eV, has a peak of 2.3 at 11.7 eV."]}, "run_times": {"this_property": ["HSE06 single point with band energies (26 atoms, 18 k-points, bands at 6 k-points): 39 s on 16 vCPUs (Intel Xeon).", "r²SCAN single point with independent-particle optics (26 atoms, 48 k-points, 163 bands, k·p interpolation between the k-points): 30 s on 16 vCPUs (Intel Xeon).", "r²SCAN single point with independent-particle optics (26 atoms, 48 k-points, 1 k-point for the optics, 51 empty bands): 43 s on 16 vCPUs (Intel Xeon).", "Together these used 30 vCPU-minutes."]}}